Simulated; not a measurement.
{"formula": "BaPt2Ga3", "space_group": "Cmcm", "property": "electric field gradients and quadrupole couplings", "method": {"name": "r²SCAN", "program": "dft", "known_error": "These runs use's own PAW data, which differ from the ground state's."}, "notes": ["The gradients are for atoms at rest. Vzz is the tensor's principal value of largest size. A coupling is the size of eQVzz/h, for the isotope's tabulated quadrupole moment Q (Stone, IAEA, INDC(NDS)-0833, 2021). A site's number counts its element's sites in the structure's order.", "Spin–orbit coupling is left out, which can move the gradients at and beside Pt. In our tests it moved some heavy elements' by next to nothing, and Bi's in Bi₂Se₃ by over half.", "We haven't compared a gradient at Pt with measurement, so the known error doesn't cover it."], "caution": "Some of these results are doubtful; see the notes after them.", "structure": {"cell": {"a": 10.695, "b": 8.083, "c": 5.546}, "sites": [["Ba", "4c", 0, 0.1561, 0.25], ["Pt", "8e", 0.3006, 0, 0], ["Ga", "4c", 0, 0.5801, 0.25], ["Ga", "8g", 0.1905, 0.7805, 0.25]], "relaxed_in": "r²SCAN", "starting_structure": "a calculated one from the Alexandria database"}, "values": {"sites": {"Ba": {"Vzz_1e21_V_per_m2": -10.6, "asymmetry": 0.37, "isotope": "137Ba", "quadrupole_coupling_size_MHz": 60.3, "highest_NQR_line_MHz": 30.8}, "Pt": {"Vzz_1e21_V_per_m2": -10.6, "asymmetry": 0.21, "Vzz_axis": "at 44° to its shortest bond (to Ga)"}, "Ga1": {"Vzz_1e21_V_per_m2": -5.43, "asymmetry": 0.12, "isotope": "69Ga", "quadrupole_coupling_size_MHz": 22.5, "highest_NQR_line_MHz": 11.3}, "Ga2": {"Vzz_1e21_V_per_m2": -7.84, "asymmetry": 0.52, "isotope": "69Ga", "quadrupole_coupling_size_MHz": 32.4, "highest_NQR_line_MHz": 16.9}}}, "ground_state": {"method": "r²SCAN", "program": "dft", "energy_above_hull_meV_per_atom": 34, "magnetic_order": "none"}, "notes_on_the_results": {"notes": ["By Löwdin's projections in the DFT code, Pt's d orbitals hold 8.98 electrons, and dxy + dx²−y² − (dxz + dyz)/2 − dz² is +0.08, with z along the axis of Vzz. These counts move charge from anions to cations, so they compare only between sites with like neighbours, and to about 0.03 electron. A positive imbalance makes Vzz more positive, but uneven p orbitals, which aren't counted, often outweigh it.", "The gradient at Pt is what is left of large parts that cancel.", "At Ba, Ga1 and Ga2, a coarser mesh of k-points may change the gradient by up to a quarter, or by 0.04 × 10²¹ V/m² where it is small."]}, "run_times": {"this_property": ["r²SCAN single point with electric field gradients (12 atoms, 768 k-points): 82 s on 4 vCPUs (Intel Xeon).", "r²SCAN single point with electric field gradients on a coarser k-mesh as a check (12 atoms, 360 k-points): 34 s on 4 vCPUs (Intel Xeon).", "r²SCAN single point (12 atoms, 360 k-points): 58 s on 4 vCPUs (AMD EPYC).", "Together these used 12 vCPU-minutes."]}}